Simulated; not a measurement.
{"formula": "V6FeRu", "space_group": "Cmmm", "property": "Bader charges", "method": {"name": "r²SCAN, with Bader's analysis of the density", "program": "our DFT code", "known_error": "In our tests on over 100 crystals, our DFT code's and VASP's mean charges of an element differed by 0.01 e in the median, and by about 0.3 e at most, in perchlorates, where our DFT code's match a calculation with all the electrons."}, "notes": ["Sites are numbered by element in the order of the structure's list, and are given only where an element's atoms differ by 0.05 e or more.", "A Bader charge is not an oxidation state: in a salt it's usually smaller, and in an alloy it also counts how the atoms share the space.", "Our own script averages the atoms' charges, and gives any maximum of the density on a bond between two like atoms of a non-metal or metalloid to those atoms.", "Electrons between the atoms, as in an electride, count as an atom's unless the density has a maximum there.", "The remaining notes are on the crystal's structure and ground state.", "r²SCAN puts the magnetic metals Cr, Fe and Co too low in energy beside many of their compounds, so one that has been made can seem unstable, most of all where that element is among its competing phases.", "r²SCAN can give a metal moments that are too large, or that the real one lacks, and can choose the wrong order."], "values": {"mean_charges_e": {"V": 0.46, "Fe": -1.04, "Ru": -1.72}, "charges_of_unlike_sites_e": {"V1": 0.56, "V2": 0.56, "V3": 0.26}, "mean_basin_volumes_Å3": {"V": 11.3, "Fe": 15.0, "Ru": 19.3}}, "structure": {"cell": {"a": 5.881, "b": 8.353, "c": 4.17}, "sites": [["V", "4e", 0.25, 0.25, 0], ["V", "4h", 0.2466, 0, 0.5], ["V", "4j", 0, 0.2479, 0.5], ["Fe", "2a", 0, 0, 0], ["Ru", "2b", 0.5, 0, 0]], "relaxed_in": "r²SCAN", "starting_structure": "a calculated one from the Alexandria database"}, "ground_state": {"method": "r²SCAN", "program": "our DFT code", "energy_above_hull_meV_per_atom": 28, "magnetic_order": "ferrimagnetic"}, "run_times": {"this_property": ["Our DFT code, r²SCAN single point with Bader charges (8 atoms, 864 k-points, spin-polarised): 43 s on 16 vCPUs (AMD EPYC)."]}}